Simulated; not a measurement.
{"formula": "Ba8RhPt2", "space_group": "C2/m", "property": "electric field gradients and quadrupole couplings", "method": {"name": "r²SCAN+rVV10", "program": "our DFT code", "known_error": "In our tests on 74 crystals, 83 quadrupole couplings of various elements lay typically 10% from the measured ones, and within 25% four times in five, though small ones can be far off."}, "notes": ["The gradients are for atoms at rest. Vzz is the tensor's principal value of largest size. A coupling is the size of eQVzz/h, for the isotope's tabulated quadrupole moment Q (Stone, IAEA, INDC(NDS)-0833, 2021). A site's number counts its element's sites in the structure's order. The gradients are calculated with harder PAW data than usual, which can change the gradients at elements other than Pt by about a tenth.", "Spin–orbit coupling is left out, which can move the gradients at and beside Pt. In our tests it moved some heavy elements' by next to nothing, and Bi's in Bi₂Se₃ by over half.", "The gradient at Pt is what is left of large parts that cancel. In our repeats of gradients over 0.3 × 10²¹ V/m² that passed our other checks, our DFT code's and VASP's sizes differed by over a quarter at 3 of 36 sites of Pd and 12 of 55 of Pt."], "caution": "Some of these results are doubtful; see the notes after them.", "values": {"sites": {"Ba1": {"Vzz_1e21_V_per_m2": -4.61, "asymmetry": 0.98, "isotope": "137Ba", "quadrupole_coupling_size_MHz": 26.3, "highest_NQR_line_MHz": 15.1}, "Ba2": {"Vzz_1e21_V_per_m2": 3.81, "asymmetry": 0.82, "isotope": "137Ba", "quadrupole_coupling_size_MHz": 21.7, "highest_NQR_line_MHz": 12.0}, "Ba3": {"Vzz_1e21_V_per_m2": 6.82, "asymmetry": 0.98, "isotope": "137Ba", "quadrupole_coupling_size_MHz": 38.9, "highest_NQR_line_MHz": 22.4}, "Rh": {"Vzz_1e21_V_per_m2": 2.92, "asymmetry": 0.35}}}, "structure": {"cell": {"a": 15.22, "b": 8.064, "c": 8.337, "beta": 90.77}, "sites": [["Ba", "4i", 0.1913, 0, 0.1229], ["Ba", "4i", 0.2875, 0, 0.6037], ["Ba", "8j", 0.0344, 0.2363, 0.7391], ["Rh", "2a", 0, 0, 0], ["Pt", "4i", 0.1077, 0, 0.4568]], "relaxed_in": "r²SCAN+rVV10", "starting_structure": "a calculated one from the Alexandria database"}, "ground_state": {"method": "r²SCAN+rVV10", "program": "our DFT code", "energy_above_hull_meV_per_atom": 91, "magnetic_order": "none"}, "notes_on_the_results": {"notes": ["By Löwdin's projections, Pt's d orbitals hold 9.18 electrons, and dxy + dx²−y² − (dxz + dyz)/2 − dz² is +0.03, with z along the axis of Vzz. These counts move charge from anions to cations, so they compare only between sites with like neighbours, and to about 0.03 electron. A positive imbalance makes Vzz more positive, but uneven p orbitals, which aren't counted, often outweigh it.", "At Ba1, Ba2, Ba3 and Rh, a coarser mesh of k-points may change the gradient by up to a quarter, or by 0.04 × 10²¹ V/m² where it is small.", "Where the asymmetry is near 1, Vzz's sign and axis say little."]}, "run_times": {"this_property": ["Our DFT code, r²SCAN+rVV10 single point with electric field gradients, 2 runs (11 atoms, 800 eV cutoff): 74 s (180 k-points) and 2.4 min (448 k-points) on 16 vCPUs.", "Our DFT code, r²SCAN+rVV10 single point (11 atoms, 180 k-points): 44 s on 16 vCPUs (Intel Xeon).", "Together these used 70 vCPU-minutes."]}}